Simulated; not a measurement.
{"series": "A radical breaks one of a surface atom's bonds (the etchant: H; the surface: amorphous SiO₂ with 4.1 OH per nm²; the site: 1; the bond: to *O (a back bond); the atom's end groups: F₃; the atom's bonds to the solid: 1; the earlier steps: 2 × HF)", "what_changes": "the atom that the radical attacks", "about": "These values are gathered from the members' own records, and the series may have further members that aren't given here. A pair of members is compared in the methods that have both. The methods disagree on it if two put it in opposite orders, each by more than any stated margin, and it's otherwise too close to tell if one is within that margin. Signs are counted likewise. A percentage is null where the mean size is within the margin. Agreement between methods doesn't show that they're right.", "quantities": [{"quantity": "the adsorption energy, in eV", "methods_and_checks": ["Plane-wave PAW DFT on slabs in VASP 6.6.1, with no zero-point terms. A learned potential proposed the structures, r²SCAN+rVV10 converged them, and any other method is a single point on those. For five abstractions of H from silanes and germane by H or Br atoms in the gas, whose measured activation energies are 0.03 to 0.22 eV, r²SCAN+rVV10 and HSE06-D3(BJ) gave no barrier, and CCSD(T) on r²SCAN+rVV10's paths was 67% too low, so all missed our mark. The highest step of one atom's removal didn't predict the measured activation energies of eight whole etches of Si and SiO₂, and missed our mark. Three of those, all by halogens or their atoms, had a stage for which no path to a stable product was found, and the other five were off by 0.8 eV on average (about 80%). These checks, and any counts of repeated searches, are from calculations in our DFT code, another code. The quickest 26 of 28 steps that were searched afresh in both codes had the same sort of outcome, though in one a search found only a part of the path. Their r²SCAN+rVV10 barriers and other energies differed by a mean 0.018 eV (under 2%), and by at most 0.05 eV but for two reaction energies (0.13 and 0.28 eV), whose searches probably found different products. The other 2 weren't compared. RPBE has no dispersion term, so can put a state that dispersion binds, as it does a large adsorbed molecule, far too high. The methods' agreement is therefore also counted without it."], "members": [{"member": "its neighbour", "note": "Its own record lists a doubt.", "r²SCAN+rVV10": -0.09, "HSE06-D3(BJ)": -0.04, "rev-vdW-DF2": -0.08, "RPBE": 0.09}, {"member": "the reacting one", "note": "Its own record lists a doubt.", "r²SCAN+rVV10": -0.09, "HSE06-D3(BJ)": -0.05, "rev-vdW-DF2": -0.09, "RPBE": 0.04}], "agreement": {"margin": 0.03, "all methods but RPBE": {"on_each_member's_sign": {"agree": 2, "disagree": 0}, "on_each_pair's_order": {"agree": 0, "disagree": 0, "too_close_to_tell": 1}}, "all methods": {"on_each_member's_sign": {"agree": 0, "disagree": 2}, "on_each_pair's_order": {"agree": 0, "disagree": 0, "too_close_to_tell": 1}}, "HSE06-D3(BJ) against r²SCAN+rVV10": {"on_each_member's_sign": {"agree": 2, "disagree": 0}, "on_each_pair's_order": {"agree": 0, "disagree": 0, "too_close_to_tell": 1}, "mean_difference": 0.045, "mean_absolute_difference_as_percent_of_the_mean_size": 50.0, "mean_absolute_difference_in_changes_between_members_as_percent_of_their_mean_size": null}, "rev-vdW-DF2 against r²SCAN+rVV10": {"on_each_member's_sign": {"agree": 2, "disagree": 0}, "on_each_pair's_order": {"agree": 0, "disagree": 0, "too_close_to_tell": 1}, "mean_difference": 0.005, "mean_absolute_difference_as_percent_of_the_mean_size": 5.6, "mean_absolute_difference_in_changes_between_members_as_percent_of_their_mean_size": null}, "RPBE against r²SCAN+rVV10": {"on_each_member's_sign": {"agree": 0, "disagree": 2}, "on_each_pair's_order": {"agree": 0, "disagree": 0, "too_close_to_tell": 1}, "mean_difference": 0.155, "mean_absolute_difference_as_percent_of_the_mean_size": 172.2, "mean_absolute_difference_in_changes_between_members_as_percent_of_their_mean_size": null}}}, {"quantity": "the reaction energy, in eV", "methods_and_checks": ["Plane-wave PAW DFT on slabs in VASP 6.6.1, with no zero-point terms. A learned potential proposed the structures, r²SCAN+rVV10 converged them, and any other method is a single point on those. For five abstractions of H from silanes and germane by H or Br atoms in the gas, whose measured activation energies are 0.03 to 0.22 eV, r²SCAN+rVV10 and HSE06-D3(BJ) gave no barrier, and CCSD(T) on r²SCAN+rVV10's paths was 67% too low, so all missed our mark. The highest step of one atom's removal didn't predict the measured activation energies of eight whole etches of Si and SiO₂, and missed our mark. Three of those, all by halogens or their atoms, had a stage for which no path to a stable product was found, and the other five were off by 0.8 eV on average (about 80%). These checks, and any counts of repeated searches, are from calculations in our DFT code, another code. The quickest 26 of 28 steps that were searched afresh in both codes had the same sort of outcome, though in one a search found only a part of the path. Their r²SCAN+rVV10 barriers and other energies differed by a mean 0.018 eV (under 2%), and by at most 0.05 eV but for two reaction energies (0.13 and 0.28 eV), whose searches probably found different products. The other 2 weren't compared. RPBE has no dispersion term, so can put a state that dispersion binds, as it does a large adsorbed molecule, far too high. The methods' agreement is therefore also counted without it."], "members": [{"member": "its neighbour", "note": "Its own record lists a doubt.", "r²SCAN+rVV10": 0.82, "HSE06-D3(BJ)": 0.8, "rev-vdW-DF2": 0.49, "RPBE": 0.17}, {"member": "the reacting one", "note": "Its own record lists a doubt. It's to the lowest product found. The first search's product gives +2.17 eV in r²SCAN+rVV10.", "r²SCAN+rVV10": 2.07, "HSE06-D3(BJ)": 2.13, "rev-vdW-DF2": 1.77, "RPBE": 1.3}], "agreement": {"margin": 0.03, "all methods but RPBE": {"on_each_member's_sign": {"agree": 2, "disagree": 0}, "on_each_pair's_order": {"agree": 1, "disagree": 0}}, "all methods": {"on_each_member's_sign": {"agree": 2, "disagree": 0}, "on_each_pair's_order": {"agree": 1, "disagree": 0}}, "HSE06-D3(BJ) against r²SCAN+rVV10": {"on_each_member's_sign": {"agree": 2, "disagree": 0}, "on_each_pair's_order": {"agree": 1, "disagree": 0}, "mean_difference": 0.02, "mean_absolute_difference_as_percent_of_the_mean_size": 2.8, "mean_absolute_difference_in_changes_between_members_as_percent_of_their_mean_size": 6.4}, "rev-vdW-DF2 against r²SCAN+rVV10": {"on_each_member's_sign": {"agree": 2, "disagree": 0}, "on_each_pair's_order": {"agree": 1, "disagree": 0}, "mean_difference": -0.315, "mean_absolute_difference_as_percent_of_the_mean_size": 21.8, "mean_absolute_difference_in_changes_between_members_as_percent_of_their_mean_size": 2.4}, "RPBE against r²SCAN+rVV10": {"on_each_member's_sign": {"agree": 2, "disagree": 0}, "on_each_pair's_order": {"agree": 1, "disagree": 0}, "mean_difference": -0.71, "mean_absolute_difference_as_percent_of_the_mean_size": 49.1, "mean_absolute_difference_in_changes_between_members_as_percent_of_their_mean_size": 9.6}}}]}